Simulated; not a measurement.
{"formula": "Ba(N3)2", "space_group": "P2_1/m", "property": "the electronic and static permittivities, Born charges and optical vibrations at Γ", "method": {"name": "the dielectric response, starting from the crystal as relaxed in r²SCANh", "program": "our DFT code", "run_in": "r²SCANh", "by_quantity": ["birefringence: r²SCANh, of the electrons alone, at long wavelengths; in size", "refractive index: r²SCANh, of the electrons alone, at long wavelengths"], "in_general": "Perturbation theory gives the electronic permittivity and, except in most magnets, the Born charges. Where it can't take the ground state's functional, another stands in. Harmonic vibrations give the ions' part. Against measurements, r²SCAN's electronic permittivity was typically 5% off (HSE06's 2%), at worst 31% high or 66% low, and the top frequency 3%. Across 120 crystals, r²SCAN's static permittivity was typically 4% off below 20, and 21% above. Our DFT code gives the electrons' response and force constants. A repeat uses VASP. Our own scripts take slopes where runs give only forces or Berry phases, impose symmetry and sum rules, find the modes, and apply Gonze and Lee's formulas.", "caveats": ["Our DFT code calculated the response to a field and the vibrations at Γ by perturbation theory in r²SCANh, for the relaxed crystal. The force constants come from a coarser k-mesh than usual, and are corrected by the change that r²SCAN shows between the two. The field's k-mesh was a little too coarse. So the response is corrected by two thirds of the change that r²SCAN shows from that mesh to a converged one, since HSE06's electronic permittivity changed by about that share in our tests."]}, "structure": {"cell": {"a": 5.446, "b": 4.384, "c": 9.617, "beta": 99.23}, "sites": [["Ba", "2e", 0.1718, 0.25, 0.2175], ["N", "2e", 0.1393, 0.25, 0.9031], ["N", "2e", 0.3507, 0.25, 0.892], ["N", "2e", 0.5606, 0.25, 0.8835], ["N", "2e", 0.7084, 0.25, 0.3343], ["N", "2e", 0.7419, 0.25, 0.4574], ["N", "2e", 0.775, 0.25, 0.5806]], "relaxed_in": "r²SCANh", "starting_structure": "a measured one from the Crystallography Open Database"}, "values": {"electronic_permittivity": 2.87, "static_permittivity": 6.9, "refractive_index": 1.695, "birefringence": 0.304, "lowest_optical_vibration_at_Γ_in_cm⁻¹": 44, "highest_vibration_at_Γ_without_the_longitudinal_shift_in_cm⁻¹": 2230, "highest_vibration_at_Γ_with_the_longitudinal_shift_in_cm⁻¹": 2277}, "notes_on_the_results": {"notes": ["Our DFT code calculated the response to a field and the vibrations at Γ by perturbation theory in r²SCANh, for the relaxed crystal. The force constants come from a coarser k-mesh than usual, and are corrected by the change that r²SCAN shows between the two. The field's k-mesh was a little too coarse. So the response is corrected by two thirds of the change that r²SCAN shows from that mesh to a converged one, since HSE06's electronic permittivity changed by about that share in our tests. Uncorrected, its mean is 2.85.", "Electronic permittivity ε∞, with the ions held: 2.31 along b, and from 2.99 to 3.32 in the plane of a and c, with a mean of 2.87. Well below the gap and above the vibrations, the mean gives a refractive index of 1.695, and the birefringence is 0.304.", "Born charges in e, as means over directions, with their range over an element's sites: Ba +2.86, N −1.58 to +1.43.", "Static permittivity, with the ions free and the cell held: 5.23 along b, and from 7.30 to 8.04 in the plane of a and c, with a mean of 6.85. Of the 3.98 that the ions add to the mean, 1.23 comes from the vibration at 144 cm⁻¹ (kinetic energy 70% N and 30% Ba), 1.22 from that at 122 cm⁻¹ (66% N and 34% Ba) and 0.48 from that at 118 cm⁻¹ (82% N and 18% Ba). The lowest vibration that adds 0.1 or more is at 106 cm⁻¹ (95% N), and adds 0.14. The polar vibrations' mean frequency, weighted by what each adds and taken over inverse squares, is 137 cm⁻¹.", "Optical vibrations at Γ, without the longitudinal shift, run from 44 to 2230 cm⁻¹, and number 39. The lowest one's kinetic energy is 73% Ba and 27% N, and the highest one's 100% N. With the field that a long polar wave brings, the highest frequency in any direction is 2277 cm⁻¹."]}, "run_times": {"this_calculation": ["Our DFT code, r²SCANh DFPT Γ-point phonons with their ground state (14 atoms, 18 k-points): 11 min on 16 vCPUs (AMD EPYC).", "Our DFT code, r²SCAN DFPT Γ-point phonons with their ground state, 2 runs (14 atoms): 68 s (18 k-points) and 1.8 min (48 k-points) on 16 vCPUs.", "Our DFT code, r²SCANh single point (14 atoms, 12 k-points): 15 s on 16 vCPUs (AMD EPYC).", "Our DFT code, r²SCANh DFPT permittivity and Born charges with their ground state (14 atoms, 12 k-points): 1.9 min on 16 vCPUs (AMD EPYC).", "Our DFT code, r²SCAN DFPT permittivity and Born charges with their ground state (14 atoms, 12 k-points): 31 s on 4 vCPUs (AMD EPYC).", "Our DFT code, r²SCAN DFPT permittivity and Born charges with their ground state (14 atoms, 48 k-points): 31 s on 16 vCPUs (AMD EPYC).", "Together these used 4.4 vCPU-hours."]}}